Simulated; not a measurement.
{"formula": "CeIr2Si2", "space_group": "I4/mmm", "property": "Mössbauer parameters", "of": {"nucleus": "193Ir"}, "method": {"name": "r²SCAN", "program": "dft", "known_error": "These runs use the DFT code's usual PAW data, as the ground state did."}, "notes": ["The hyperfine field rests on the calculated magnetic order, leaves out its orbital and dipolar parts, which can be as large, and isn't given as a value. It has hardly been tested at this nucleus, and may be several times off.", "Spin–orbit coupling is left out, which can move the gradients at and beside Ce and Ir. In our tests it moved some heavy elements' by next to nothing, and Bi's in Bi₂Se₃ by over half.", "The gradients are those of the magnetic state, whose order, uneven filling of the orbitals or slight distortion can give a site a gradient or an asymmetry that the structure's symmetry forbids.", "A range runs over a site's atoms, which the magnetic state makes differ.", "The remaining notes are on the crystal's structure and ground state.", "r²SCAN leaves the 4f electron of trivalent Ce at the Fermi level, which can make an insulator a metal. A partly filled 4f shell has several states in r²SCAN, and a calculation can end in one that is up to 0.1 eV per atom above the lowest.", "r²SCAN can give a metal moments that are too large, or that the real one lacks, and can choose the wrong order."], "structure": {"cell": {"a": 4.098, "c": 10.125}, "sites": [["Ce", "2a", 0, 0, 0], ["Ir", "4d", 0, 0.5, 0.25], ["Si", "4e", 0, 0, 0.3753]], "relaxed_in": "r²SCAN", "starting_structure": "a measured one from the Crystallography Open Database"}, "values": {"sites": {"Ir": {"isomer_shift_mm_per_s": -0.03, "quadrupole_splitting_mm_per_s": {"from": -1.11, "to": -1.05}, "Vzz_1e21_V_per_m2": {"from": -7.17, "to": -6.81}, "asymmetry": 0.02, "Vzz_axis": "along c", "contact_hyperfine_field_T": null}}}, "ground_state": {"method": "r²SCAN", "program": "dft", "energy_above_hull_meV_per_atom": 0, "magnetic_order": "antiferromagnetic"}, "notes_on_the_results": {"notes": ["The parameters are for atoms at rest. Velocities are for the γ ray of 73 keV. The splitting has the sign of eQVzz, for the ground level's tabulated quadrupole moment Q of +751 mb (Stone, IAEA, INDC(NDS)-0833, 2021).", "At Ir the calculation gives a contact hyperfine field of size 0.2 to 0.5 T.", "By Löwdin's projections in the DFT code, Ir's d orbitals hold 8.04 electrons, and dxy + dx²−y² − (dxz + dyz)/2 − dz² is −0.12, with z along the axis of Vzz. These counts move charge from anions to cations, so they compare only between sites with like neighbours, and to about 0.03 electron. A positive imbalance makes Vzz more positive, but uneven p orbitals, which aren't counted, often outweigh it.", "The isomer shift is against Ir metal, from the density at the nucleus by a straight line that is fitted to the measured shifts of 7 sites. So few sites make the known error itself unsure, and five of them are complex ions, which we calculated in salts of our own choice."]}, "run_times": {"this_property": ["r²SCAN single point with electric field gradients (20 atoms, 616 k-points, spin-polarised): 7.4 min on 16 vCPUs (Intel Xeon).", "r²SCAN single point with electric field gradients on a coarser k-mesh as a check (20 atoms, 288 k-points, spin-polarised): 4.6 min on 16 vCPUs (Intel Xeon).", "r²SCAN single point (20 atoms, 432 k-points, spin-polarised): 5.9 min on 16 vCPUs (AMD EPYC).", "Together these used 4.8 vCPU-hours."]}}